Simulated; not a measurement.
{"formula": "NbCo2Ir", "space_group": "Cmcm", "property": "magnetic moments under pressure", "method": {"name": "r²SCAN, from cells of slightly less and more volume with the shape and atoms relaxed, at 0 K", "program": "dft", "known_error": "In our tests of r²SCAN on three strongly magnetic metals, the net moment's fall with pressure was within 12% of the measured one in two of them, but three times too small in YFe₂, and in 29 crystals whose d ln m/d ln V was 1 or more, another meta-GGA found no magnetic order in half, and typically differed by a factor of two in the rest."}, "notes": ["The values leave out spin–orbit coupling.", "The remaining notes are on the crystal's structure and ground state.", "r²SCAN puts the magnetic metals Cr, Fe and Co too low in energy beside many of their compounds, so one that has been made can seem unstable, most of all where that element is among its competing phases.", "r²SCAN can give a metal moments that are too large, or that the real one lacks, and can choose the wrong order."], "values": {"log_moment_slope_with_log_volume": 2.75, "hydrostatic_bulk_modulus_GPa": 218}, "structure": {"cell": {"a": 5.397, "b": 9.097, "c": 4.303}, "sites": [["Nb", "4c", 0, 0.1633, 0.25], ["Co", "8g", 0.241, 0.4184, 0.25], ["Ir", "4c", 0, 0.6585, 0.25]], "relaxed_in": "r²SCAN", "starting_structure": "a calculated one from the Open Quantum Materials Database"}, "ground_state": {"method": "r²SCAN", "program": "dft", "energy_above_hull_meV_per_atom": 13, "magnetic_order": "antiferromagnetic"}, "notes_on_the_results": {"notes": ["With 2% less and more volume (steps of 0.02 in ln V), and the shape and atoms relaxed, in the same magnetic order, the pressure changes by +4.55 and −4.16 GPa, which is a bulk modulus of 218 GPa. Each 1% of volume changes a by 0.37%, b by 0.29% and c by 0.34%.", "The integral of the spin density's size, which is 0.77 μB per atom, changes by −5.75% when squeezed and by +5.27% when stretched, so d ln m/d ln V is 2.75."]}, "run_times": {"this_property": ["r²SCAN relaxation in a fixed cell, 6 runs (16 atoms, 432 k-points, spin-polarised): from 47 s (2 steps) to 92 s (4 steps) on 16 vCPUs (AMD EPYC), summing to 6.5 min."]}}